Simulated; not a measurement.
{"material": "Fd-3m HfW₂(111) on R-3m HgIn(01-12)", "family": "joints between two conductors", "design": {"substrate": "HgIn", "film": "HfW2", "fit": 1}, "method": "One abrupt interface between two stoichiometric slabs in vacuum, at 0 K, with the film strained to the substrate. Indices are on the axes of each space group's standard setting. Each crystal was relaxed beforehand in r²SCAN+rVV10 in VASP. The learned potential PET-MAD ranked its faces and endings, and with D3 chose the arrangement, and but for magnetic metals and some other magnets set the film's thinning and inner displacements and each slab's far face, which DFT holds as they are. r²SCAN+rVV10 in our DFT code (PAW, 480 eV, dipole correction) relaxed up to 6 Å on each side of the interface, and the same atoms of each slab alone, for up to three pairs of endings. The values are those of the pair with the highest work of separation less the cost of its two cuts, which is the potential's less what the bare slabs gain in DFT.", "check_against_measurements": {"summary": "The works were compared with published values for 30 pairs. The 6 pairs of solid elements, whose values rest on estimated surface energies, were 0.27 J/m² off (root mean square), but the 24 of a metal on a carbide, nitride or boride, mostly measured as liquid drops and then raised by 28% (the median by which the solid metals' calculated surface energies exceed their liquids' measured surface tensions), were 1.3 J/m² too high on average, and their differences hardly beat predicting none (1.15 against 1.26 J/m²). The work functions of 41 faces, nearly all of elements, were 0.31 eV off, and 0.11 eV too low on average. Works between other compounds, and the distance, are unchecked. About a fifth of the library was added after this comparison: most of its magnets, ordered alloys and semimetals, every crystal of over 24 atoms, and those with Pr, Nd or a noble gas.", "properties": {"work of separation": {"bar": "missed, with an error in a change of 1.18 J/m², against a bar of 0.45 and 1.44 for predicting no change", "least_change_taken_as_resolved": "1.45 J/m²"}, "contact potential": {"bar": "missed, with an error in a change of 0.41 eV, against a bar of 0.30 and 0.82 for predicting no change", "least_change_taken_as_resolved": "0.45 eV"}}}, "warnings": ["Nothing tests how far the two crystals would react in time, or whether this interface could be grown. Other faces, endings or oxygen contents can give very different values."], "caution": "Some of these results are doubtful; see the notes after them.", "substrate": {"formula": "HgIn", "space_group": "R-3m", "lattice_lengths_A": [3.67, 3.67, 12.975], "face": "(01-12)", "cells_in_the_ending": 1, "outer_planes_before_relaxing": "HgIn, HgIn at 2.9 Å", "on_the_relaxed_bare_face": "each element's outermost atom lies at a depth of 0.0 Å for Hg and 0.4 Å for In", "bare_work_function_eV": 4.07}, "film": {"formula": "HfW2", "space_group": "Fd-3m", "lattice_lengths_A": [7.558, 7.558, 7.558], "face": "(111)", "cells_in_the_ending": 1, "outer_planes_before_relaxing": "W₃, Hf at 1.6 Å, W at 2.2 Å, Hf at 2.7 Å", "on_the_relaxed_bare_face": "each element's outermost atom lies at a depth of 0.0 Å for W and 1.4 Å for Hf", "note": "The lattice lengths are the unstrained crystal's, and the bare levels the strained film's.", "bare_work_function_eV": 4.94}, "fit": "4 cells of HfW₂(111) on 6 of HgIn(01-12), with [1-21] along [01-1-1], in 106.0 Å² and 132 atoms; the film is strained by +4.1% and +3.0% in the plane and −2.2% along its normal", "values": {"work_of_separation_J_per_m2": 3.4, "shortest_distance_across_A": 2.88, "contact_potential_eV": 0.87}, "standard_errors": {}, "definitions": {"work_of_separation_J_per_m2": "The energy to part the interface into two relaxed slabs, with the film still strained.", "shortest_distance_across_A": "The shortest distance between an atom of the substrate and one of the film.", "contact_potential_eV": "The film's work function less the substrate's, on the bare faces that join."}, "search": ["the learned potential PET-MAD, with D3's dispersion, relaxed 48 placings of 3 pairs of endings, and has a work of separation of 3.27 J/m² for this one", "HgIn ends, before relaxing and in one cell of its face, in HgIn, HgIn at 2.9 Å", "HfW₂ ends, before relaxing and in one cell of its face, in W₃, Hf at 1.6 Å, W at 2.2 Å, Hf at 2.7 Å"], "other_endings": ["in the same DFT with HfW₂ ending in Hf, W₃ at 1.6 Å, which ranks 0.51 J/m² behind: contact potential −0.92 eV and work of separation 3.13 J/m², with a bare work function of 3.15 eV for HfW₂ and W–Hg nearest across (its joined cell's furthest atom, of In, moved 2.82 Å; less sure, for a rearranged joined cell and a slab that may have changed form)", "in the same DFT with HfW₂ ending in Hf, W at 0.5 Å, Hf at 1.1 Å, W₃ at 2.7 Å, which ranks 0.51 J/m² behind: contact potential −0.42 eV and work of separation 2.91 J/m², with a bare work function of 3.65 eV for HfW₂ and W–In nearest across (its joined cell's furthest atom, of Hg, moved 0.92 Å)"], "bonding": "shortest distance across 2.88 Å (W–Hg, the film's atom first); contacts within 1.17 times their covalent radii and 0.7 Å of both atoms' shortest: W–Hg 17.0 per nm² at 2.88–3.01 Å, Hf–In 3.8 per nm² at 2.92 Å, W–In 28.3 per nm² at 2.94–3.05 Å", "structure": {"cell_A": [[0.0, 9.632, 0.0], [-11.01, 0.0, 0.0], [0.0, 0.0, 38.4]], "symbols": "Hg In Hg In Hg In Hg In Hg In Hg In Hg In Hg In Hg In Hg In Hg In Hg In Hg In Hg In Hg In Hg In Hg In Hg In Hg In Hg In Hg In Hg In Hg In Hg In Hg In Hg In Hg In Hg In Hg In Hg In Hf W Hf W W W Hf W Hf W W W Hf W Hf W W W Hf W Hf W W W Hf W Hf W W W Hf W Hf W W W Hf W Hf W W W Hf W Hf W W W Hf W Hf W W W Hf W Hf W W W Hf W Hf W W W Hf W Hf W W W", "substrate_atoms": 60, "positions_from_the_learned_potential_A": [[-7.33, 4.58, 6.96], [-5.49, 2.18, 7.29], [-5.52, 0.67, 9.93], [-7.35, 3.11, 10.01], [-7.34, 2.02, 12.77], [-5.5, 4.43, 12.77], [-5.14, 3.09, 16.26], [-7.29, 0.84, 15.34], [-7.11, 1.72, 18.0], [-4.28, 3.39, 19.2], [-7.33, 9.4, 6.96], [-5.49, 6.99, 7.29], [-5.52, 5.49, 9.93], [-7.35, 7.92, 10.01], [-7.34, 6.84, 12.77], [-5.5, 9.24, 12.77], [-6.14, 7.93, 16.24], [-7.44, 5.22, 15.22], [-7.09, 5.0, 17.96], [-7.0, 8.21, 19.2], [-3.66, 4.58, 6.96], [-1.82, 2.18, 7.29], [-1.85, 0.67, 9.93], [-3.68, 3.11, 10.01], [-3.67, 2.02, 12.77], [-1.84, 4.43, 12.77], [-2.13, 3.26, 15.49], [-3.84, 0.42, 15.22], [-4.19, 0.19, 17.97], [-1.56, 1.83, 17.98], [-3.66, 9.4, 6.96], [-1.82, 6.99, 7.29], [-1.85, 5.49, 9.93], [-3.68, 7.92, 10.01], [-3.67, 6.84, 12.77], [-1.84, 9.24, 12.77], [-1.9, 7.88, 16.14], [-4.02, 5.66, 15.33], [-4.2, 6.54, 18.0], [-1.51, 8.2, 19.18], [-11.0, 4.58, 6.96], [-9.16, 2.18, 7.29], [-9.19, 0.67, 9.93], [-0.01, 3.11, 10.01], [0.0, 2.02, 12.77], [-9.17, 4.43, 12.77], [-9.42, 3.07, 16.13], [-0.3, 0.73, 15.42], [-9.88, 0.15, 17.91], [-9.78, 3.38, 19.18], [-11.0, 9.4, 6.96], [-9.16, 6.99, 7.29], [-9.19, 5.49, 9.93], [-0.01, 7.92, 10.01], [0.0, 6.84, 12.77], [-9.17, 9.24, 12.77], [-9.17, 8.07, 15.49], [-11.0, 5.56, 15.43], [-1.42, 4.97, 17.92], [-9.72, 6.64, 17.99], [-4.27, 3.41, 31.44], [-1.51, 5.02, 31.03], [-1.5, 1.8, 30.53], [-5.64, 4.21, 29.02], [-2.88, 4.21, 29.02], [-4.26, 1.8, 29.02], [-1.51, 1.8, 27.41], [-4.26, 3.4, 26.88], [-1.51, 5.01, 26.36], [-2.88, 2.59, 24.74], [-0.14, 2.59, 24.74], [-4.26, 5.0, 24.74], [-1.51, 5.0, 23.14], [-1.51, 1.79, 22.62], [-4.27, 3.39, 22.15], [-0.12, 0.97, 20.47], [-2.92, 0.96, 20.48], [-1.52, 3.43, 20.48], [-9.77, 3.41, 31.44], [-7.02, 5.02, 31.03], [-7.01, 1.8, 30.53], [-0.14, 4.21, 29.02], [-8.39, 4.21, 29.02], [-9.77, 1.8, 29.02], [-7.02, 1.8, 27.41], [-9.77, 3.4, 26.88], [-7.02, 5.01, 26.36], [-8.39, 2.59, 24.74], [-5.64, 2.59, 24.75], [-9.77, 5.0, 24.74], [-7.02, 5.0, 23.14], [-7.01, 1.78, 22.62], [-9.76, 3.39, 22.15], [-5.63, 0.96, 20.48], [-8.41, 0.96, 20.47], [-7.02, 3.39, 20.49], [-7.02, 8.22, 31.44], [-4.26, 0.2, 31.03], [-4.26, 6.61, 30.53], [-8.39, 9.02, 29.02], [-5.64, 9.02, 29.02], [-7.01, 6.61, 29.02], [-4.26, 6.61, 27.41], [-7.02, 8.22, 26.88], [-4.27, 0.19, 26.36], [-5.64, 7.41, 24.75], [-2.89, 7.41, 24.75], [-7.02, 0.19, 24.74], [-4.27, 0.18, 23.14], [-4.26, 6.6, 22.62], [-7.01, 8.21, 22.15], [-2.87, 5.78, 20.47], [-5.65, 5.78, 20.48], [-4.27, 8.21, 20.49], [-1.51, 8.22, 31.44], [-9.77, 0.2, 31.03], [-9.76, 6.61, 30.53], [-2.89, 9.02, 29.02], [-0.13, 9.02, 29.02], [-1.51, 6.61, 29.02], [-9.77, 6.61, 27.41], [-1.51, 8.22, 26.88], [-9.77, 0.19, 26.36], [-0.13, 7.41, 24.74], [-8.4, 7.41, 24.74], [-1.51, 0.19, 24.74], [-9.77, 0.18, 23.13], [-9.77, 6.6, 22.62], [-1.51, 8.21, 22.14], [-8.36, 5.78, 20.48], [-0.15, 5.79, 20.48], [-9.76, 8.24, 20.48]], "relaxed_positions_A": [[-7.33, 4.58, 6.96], [-5.49, 2.18, 7.29], [-5.52, 0.67, 9.93], [-7.35, 3.11, 10.01], [-7.34, 2.02, 12.77], [-5.5, 4.43, 12.77], [-5.1, 3.08, 16.28], [-7.29, 0.83, 15.36], [-7.07, 1.74, 18.05], [-4.28, 3.38, 19.22], [-7.33, 9.4, 6.96], [-5.49, 6.99, 7.29], [-5.52, 5.49, 9.93], [-7.35, 7.92, 10.01], [-7.34, 6.84, 12.77], [-5.5, 9.24, 12.77], [-6.14, 7.88, 16.26], [-7.28, 5.13, 15.17], [-7.08, 4.99, 17.96], [-6.99, 8.2, 19.22], [-3.66, 4.58, 6.96], [-1.82, 2.18, 7.29], [-1.85, 0.67, 9.93], [-3.68, 3.11, 10.01], [-3.67, 2.02, 12.77], [-1.84, 4.43, 12.77], [-2.11, 3.15, 15.44], [-3.85, 0.34, 15.19], [-4.22, 0.17, 17.96], [-1.54, 1.8, 17.97], [-3.66, 9.4, 6.96], [-1.82, 6.99, 7.29], [-1.85, 5.49, 9.93], [-3.68, 7.92, 10.01], [-3.67, 6.84, 12.77], [-1.84, 9.24, 12.77], [-1.87, 7.88, 16.22], [-3.89, 5.66, 15.37], [-4.22, 6.56, 18.05], [-1.5, 8.2, 19.2], [-11.0, 4.58, 6.96], [-9.16, 2.18, 7.29], [-9.19, 0.67, 9.93], [-0.01, 3.11, 10.01], [0.0, 2.02, 12.77], [-9.17, 4.43, 12.77], [-9.35, 3.07, 16.21], [-0.21, 0.65, 15.36], [-9.81, 0.15, 17.89], [-9.78, 3.38, 19.2], [-11.0, 9.4, 6.96], [-9.16, 6.99, 7.29], [-9.19, 5.49, 9.93], [-0.01, 7.92, 10.01], [0.0, 6.84, 12.77], [-9.17, 9.24, 12.77], [-9.12, 7.97, 15.44], [-11.0, 5.44, 15.36], [-1.45, 4.97, 17.89], [-9.72, 6.62, 17.97], [-4.26, 3.4, 31.4], [-1.51, 5.01, 30.99], [-1.5, 1.79, 30.49], [-5.64, 4.2, 28.98], [-2.88, 4.2, 28.98], [-4.26, 1.79, 28.98], [-1.51, 1.79, 27.37], [-4.26, 3.39, 26.84], [-1.51, 5.0, 26.32], [-2.88, 2.59, 24.72], [-0.13, 2.59, 24.72], [-4.26, 5.0, 24.72], [-1.51, 4.99, 23.11], [-1.51, 1.78, 22.57], [-4.27, 3.38, 22.14], [-0.11, 0.97, 20.44], [-2.92, 0.96, 20.43], [-1.52, 3.42, 20.44], [-9.77, 3.4, 31.4], [-7.01, 5.01, 30.99], [-7.01, 1.79, 30.49], [-0.13, 4.2, 28.98], [-8.39, 4.2, 28.98], [-9.76, 1.79, 28.98], [-7.01, 1.79, 27.37], [-9.77, 3.39, 26.84], [-7.02, 5.0, 26.32], [-8.39, 2.59, 24.72], [-5.64, 2.59, 24.73], [-9.77, 5.0, 24.72], [-7.02, 4.99, 23.12], [-7.02, 1.78, 22.57], [-9.77, 3.38, 22.13], [-5.6, 0.95, 20.47], [-8.44, 0.94, 20.45], [-7.01, 3.43, 20.5], [-7.01, 8.21, 31.4], [-4.26, 0.19, 30.99], [-4.25, 6.6, 30.49], [-8.39, 9.02, 28.98], [-5.63, 9.02, 28.98], [-7.01, 6.61, 28.98], [-4.26, 6.6, 27.37], [-7.01, 8.21, 26.84], [-4.26, 0.18, 26.32], [-5.64, 7.4, 24.73], [-2.89, 7.4, 24.72], [-7.02, 0.18, 24.72], [-4.26, 0.18, 23.12], [-4.26, 6.59, 22.57], [-7.01, 8.2, 22.14], [-2.83, 5.76, 20.45], [-5.67, 5.76, 20.47], [-4.26, 8.25, 20.5], [-1.51, 8.21, 31.4], [-9.76, 0.19, 30.99], [-9.76, 6.6, 30.49], [-2.88, 9.02, 28.98], [-0.13, 9.02, 28.98], [-1.51, 6.61, 28.98], [-9.77, 6.6, 27.37], [-1.51, 8.21, 26.84], [-9.77, 0.18, 26.32], [-0.13, 7.41, 24.72], [-8.39, 7.4, 24.72], [-1.51, 0.18, 24.72], [-9.77, 0.18, 23.11], [-9.77, 6.6, 22.57], [-1.51, 8.2, 22.13], [-8.36, 5.77, 20.43], [-0.16, 5.79, 20.44], [-9.76, 8.24, 20.45]], "largest_force_eV_per_A": 0.046}, "notes_on_the_results": {"warnings": ["The joined cell has rearranged, moving an atom of In in HgIn by 1.9 Å, and another search could end elsewhere.", "In the joined cell, through much of the slab of HgIn, some distances between neighbours have changed by about 0.7 Å beyond any strain, so it may no longer have the structure that is named."]}, "run_times": ["structure search with the learned potential PET-MAD and D3 (132 atoms): 394 s on 16 vCPUs (AMD EPYC).", "r²SCAN+rVV10 relaxation of a slab in our DFT code, 7 runs (60 to 132 atoms): 61 to 462 s each on 16 vCPUs (AMD EPYC).", "r²SCAN+rVV10 single point of a slab in our DFT code, 3 runs (132 atoms): 215 to 219 s each on 60 vCPUs (AMD EPYC).", "r²SCAN+rVV10 single point of a slab in our DFT code, 4 runs (60 to 72 atoms): 61 to 231 s each on 16 vCPUs (AMD EPYC)."]}